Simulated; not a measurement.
{"title": "The residual resistivity of RuAl (CsCl type) with vacancies on sites of Al, 2.8 for each 100 of all its sites, which is 6% of its Al sites", "composition, at.%": {"Ru": 51.5, "Al": 48.5}, "the perfect crystal": "RuAl (CsCl type), Pm-3m (221)", "series": ["The residual resistivity of RuAl (CsCl type) with vacancies on sites of Al", "The residual resistivity of RuAl (CsCl type) with defects, about 3 for each 100 of all the crystal's sites", "The residual resistivity of aluminides with vacancies on sites of Al, about 3 for each 100 of all the crystal's sites"], "method": "The Kubo–Greenwood formula, summed by our own script on the levels and velocities of plane-wave PAW DFT in VASP 6.6.1, in PBEsol, r²SCAN and LDA, all on structures that PBEsol relaxed at 400 eV on 2×2×2 k-points. Each method has one self-consistent run on each cell, on 8 other inequivalent k-points, at 400 eV, with a Gaussian smearing of 0.1 eV and the PBE PAW datasets Al and Ru. The moments are collinear and began parallel, but were free to turn over, and no other magnetic order was tried. Each spin's resistivity is fitted alone, and the two are combined in parallel, as if no spin flipped. PBEsol comes first, since r²SCAN tends to overestimate metals' moments. Since weak moments are easily lost, each run's charge first settled without spin, and moments of 1.2 μB on each Ru then had 20 steps of plain mixing, before Pulay's. The atoms' relaxation had no spin. The perfect crystal was run without spin. A periodic cell conducts perfectly by itself, so each one's conductivity, as a mean over directions, was summed with an added scattering rate η of 0.1 to 0.5 eV (a Lorentzian's half width), and fitted to 1/(ρ + aη) + cη. The result is the cells' mean ρ, and the extrapolation is our own. The atoms are at rest, so it leaves out phonons, as well as grain boundaries, surfaces, spin–orbit coupling and localisation beyond the cell.", "structures found by": "Three supercells of different shapes each had 106 Ru and 106 Al sites. In each, 6 random Al atoms were taken out. Each cell was shaken and relaxed on the learned potential PET-MAD, and PBEsol then relaxed its atoms and its cell. The disorder is frozen in, and wasn't annealed. We didn't calculate whether the crystal would hold so much, or would hold it in this form, so a real film may instead have other defects, clusters or a second phase.", "our tests": "We compared about 680 of our results with about 3 defects for each 100 sites, in PBEsol, with the dilute limit by another method and program, which they needn't match exactly. In hosts with ample carriers, about 530 defects with no spin gave a median of 0.99 times that limit, with four fifths between 0.78 and 1.22 times, and all between 0.3 and 2.5. Another 70 weak scatterers, whose limit is under 5 µΩ·cm, gave 0.8 to 2.3 times, and 34 that were run with spin 0.2 to 1.9. In semimetals and other hosts with few carriers, 46 gave 0.1 to 3.3 times. That leaves out the cases that we call unresolved and ten whose guests lay in another place, and no larger amount was compared. The functionals share these errors, so their spread is no bound on them.", "lab check": "This method narrowly passed its lab check on crystals. r²SCAN (or PBEsol, for three with moments) was off by a factor of 1.32 on average, where our limit for passing is 1.35, against the measured residual resistivities of 21 crystals with 2 to 26% of vacancies or solutes. It gave 0.6 to 1.3 times the measured value, but 3.5 times for one nitride whose perfect crystal is unstable. It put in the right order all ten pairs that differ only in amount, and whose measured values differ by over 20%. None had interstitials or exchanged atoms, and none was of NiAl, TiN, Ru, Mo, Rh or Ir.", "doubts": ["Its moments began parallel, and its electrons' spins never flip. Unaligned moments or spin–orbit coupling could raise the value. r²SCAN tends to overestimate metals' moments.", "Some of these results are doubtful; see the notes after them."], "results": {"PBEsol": {"the residual resistivity, in µΩ·cm": 16.9, "the same from each cell alone, µΩ·cm": [18.4, 17.2, 15.0], "the same from η of 0.2 to 0.6 eV, µΩ·cm": 17.9, "the same for each spin alone, along the starting moments and against them, as a mean over the cells with spin, µΩ·cm": [34, 34], "the same for the perfect crystal, which should give zero, µΩ·cm": 0.2, "states at the Fermi level, per eV and atom": 0.84, "the perfect crystal's states there": 0.81, "mean and largest size of an atom's moment, μB": [0.0, 0.01], "each cell's net moment and the sum of its atoms' moments' sizes, μB": [[0.0, 0.0], [0.0, 0.0], [-0.1, 0.1]]}, "r²SCAN": {"the residual resistivity, in µΩ·cm": 19.5, "the same from each cell alone, µΩ·cm": [20.6, 20.0, 17.7], "the same from η of 0.2 to 0.6 eV, µΩ·cm": 20.6, "the same for each spin alone, along the starting moments and against them, as a mean over the cells with spin, µΩ·cm": [31, 51], "the same for the perfect crystal, which should give zero, µΩ·cm": 0.2, "states at the Fermi level, per eV and atom": 0.78, "the perfect crystal's states there": 0.78, "mean and largest size of an atom's moment, μB": [0.07, 0.95], "each cell's net moment and the sum of its atoms' moments' sizes, μB": [[13.6, 15.3], [10.6, 13.3], [15.5, 17.4]]}, "LDA": {"the residual resistivity, in µΩ·cm": 16.6, "the same from each cell alone, µΩ·cm": [18.2, 17.0, 14.7], "the same from η of 0.2 to 0.6 eV, µΩ·cm": 17.7, "the same for each spin alone, along the starting moments and against them, as a mean over the cells with spin, µΩ·cm": [33, 33], "the same for the perfect crystal, which should give zero, µΩ·cm": 0.2, "states at the Fermi level, per eV and atom": 0.84, "the perfect crystal's states there": 0.81, "mean and largest size of an atom's moment, μB": [0.0, 0.01], "each cell's net moment and the sum of its atoms' moments' sizes, μB": [[0.0, 0.0], [0.0, 0.0], [0.0, 0.0]]}}, "the methods' range, as % of their mean": 16, "the resistivity over the number of defects for each 100 of all the sites, µΩ·cm": {"PBEsol": 6.0, "r²SCAN": 6.9, "LDA": 5.9}, "the relaxed cells, in PBEsol": {"density, g/cm³": 8.06, "the perfect crystal's density, g/cm³": 8.06, "swelling over the perfect crystal with as many sites, % by volume (unsure by 0.5 points or more)": -1.2, "the largest principal strain of any cell against the perfect crystal, at equal volumes, % (unsure by up to 2 points)": 0.1, "rms move of the atoms from their sites, Å": 0.08, "shortest and typical distance from an atom of the first element to the nearest of the second, Å": {"Al–Al": [2.84, 2.92], "Al–Ru": [2.49, 2.55], "Ru–Ru": [2.41, 2.94]}}, "the first cell": {"vectors, Å": [[0.003, -11.842, 5.942], [2.968, -5.918, -11.875], [14.822, 2.955, 2.967]], "atoms, Å": [["Al", 4.53, -10.34, -7.36], ["Al", 4.45, -16.28, -4.45], ["Al", 4.46, -13.31, -4.45], ["Al", 4.46, -13.32, -1.49], ["Al", 4.39, -10.35, -4.47], ["Al", 4.5, -10.35, -1.52], ["Al", 4.46, -10.36, 1.5], ["Al", 4.42, -10.36, 4.45], ["Al", 4.35, -7.35, -4.4], ["Al", 4.46, -7.39, -1.52], ["Al", 4.47, -7.42, 1.52], ["Al", 4.45, -7.39, 4.45], ["Al", 4.47, -4.45, -7.4], ["Al", 4.51, -4.49, -4.47], ["Al", 4.47, -4.46, -1.51], ["Al", 4.41, -4.41, 1.52], ["Al", 7.39, -10.34, -7.47], ["Al", 4.47, -13.31, 1.52], ["Al", 4.43, -1.51, -1.52], ["Al", 4.51, -1.41, 1.49], ["Al", 7.42, -16.3, -4.44], ["Al", 7.48, -13.4, -4.44], ["Al", 7.42, -13.33, -1.48], ["Al", 7.41, -10.39, -1.43], ["Al", 7.41, -10.37, 1.46], ["Al", 7.47, -7.37, -7.51], ["Al", 7.41, -7.39, -1.42], ["Al", 7.41, -7.4, 1.49], ["Al", 7.37, -7.33, 4.49], ["Al", 10.37, -13.33, -4.46], ["Al", 7.37, -4.49, -7.39], ["Al", 7.36, -4.48, -4.51], ["Al", 7.41, -4.46, -1.48], ["Al", 7.42, -4.44, 1.48], ["Al", 10.34, -10.34, -7.38], ["Al", 7.44, -13.37, 1.45], ["Al", 7.42, -1.54, -1.49], ["Al", 7.41, -1.47, 1.47], ["Al", 10.33, -7.45, -7.36], ["Al", 7.43, -10.35, 7.39], ["Al", 10.35, -13.27, -1.5], ["Al", 10.43, -10.39, -4.44], ["Al", 10.34, -10.35, -1.52], ["Al", 10.36, -10.36, 1.5], ["Al", 10.41, -10.37, 4.44], ["Al", 10.45, -7.37, -4.46], ["Al", 10.34, -7.43, -1.52], ["Al", 10.35, -7.43, 1.51], ["Al", 10.38, -7.4, 4.44], ["Al", 13.29, -13.37, -4.45], ["Al", 10.36, -4.48, -4.43], ["Al", 10.35, -4.47, -1.52], ["Al", 10.37, -4.44, 1.5], ["Al", 10.38, -4.44, 4.45], ["Al", 10.34, -1.48, -4.44], ["Al", 10.36, -1.49, -1.51], ["Al", 10.32, -1.44, 1.49], ["Al", 13.33, -7.4, -7.42], ["Al", 10.35, 1.48, 1.49], ["Al", 13.34, -13.34, -1.47], ["Al", 13.35, -10.37, -4.44], ["Al", 13.35, -10.36, -1.48], ["Al", 13.37, -10.38, 1.49], ["Al", 13.34, -10.37, 4.46], ["Al", 13.31, -7.37, -4.48], ["Al", 13.34, -7.4, -1.48], ["Al", 13.34, -7.41, 1.47], ["Al", 13.34, -7.4, 4.46], ["Al", 13.35, -7.4, 7.42], ["Al", 13.38, -4.43, -7.44], ["Al", 13.36, -4.42, -4.44], ["Al", 13.35, -4.43, -1.48], ["Al", 13.36, -4.42, 1.45], ["Al", 13.34, -4.44, 4.47], ["Al", 16.31, -10.36, -4.45], ["Al", 13.31, -1.51, -4.49], ["Al", 13.29, -1.48, -1.48], ["Al", 13.34, -1.49, 1.47], ["Al", 13.36, -1.47, 4.48], ["Al", 13.36, 1.45, 1.46], ["Al", 16.31, -4.44, -7.42], ["Al", 16.35, -13.35, -1.45], ["Al", 16.31, -10.36, -1.49], ["Al", 16.31, -10.38, 1.5], ["Al", 1.48, -13.3, 1.48], ["Al", 16.32, -7.39, -4.45], ["Al", 16.35, -7.37, -1.52], ["Al", 1.49, -10.36, -1.47], ["Al", 1.49, -10.36, 1.48], ["Al", 1.49, -10.36, 4.47], ["Al", 16.27, -4.43, -4.44], ["Al", 16.32, -4.48, -1.49], ["Al", 1.49, -7.4, -1.48], ["Al", 1.49, -7.4, 1.48], ["Al", 4.49, -13.29, -7.38], ["Al", 16.32, -1.47, -4.5], ["Al", 1.48, -4.43, -1.43], ["Al", 1.49, -4.43, 1.49], ["Al", 1.49, -1.49, -1.49], ["Al", 4.45, -7.4, -10.44], ["Ru", 2.99, -11.82, -8.89], ["Ru", 14.82, 2.95, 2.96], ["Ru", 2.98, -14.79, -5.93], ["Ru", 2.99, -14.8, -2.95], ["Ru", 2.98, -11.82, -5.95], ["Ru", 2.98, -11.84, -2.96], ["Ru", 2.99, -11.85, 0.0], ["Ru", 2.97, -11.85, 2.97], ["Ru", 3.02, -8.83, -8.85], ["Ru", 3.06, -8.77, -6.03], ["Ru", 2.99, -8.88, -2.96], ["Ru", 2.99, -8.88, -0.01], ["Ru", 2.97, -8.87, 2.97], ["Ru", 3.05, -6.01, -8.82], ["Ru", 2.91, -5.86, -5.92], ["Ru", 2.89, -5.84, -3.01], ["Ru", 2.99, -5.93, 0.0], ["Ru", 2.96, -5.92, 2.97], ["Ru", 2.93, -3.04, -5.86], ["Ru", 2.92, -3.03, -3.04], ["Ru", 2.99, -2.95, 0.01], ["Ru", 2.99, 0.0, 0.0], ["Ru", 5.95, -14.78, -5.93], ["Ru", 5.95, -14.8, -2.96], ["Ru", 6.03, -11.77, -5.83], ["Ru", 5.99, -11.79, -3.04], ["Ru", 5.92, -11.86, 0.01], ["Ru", 6.0, -11.81, 3.03], ["Ru", 5.87, -8.78, -8.86], ["Ru", 6.22, -8.77, -5.63], ["Ru", 6.17, -8.88, -3.22], ["Ru", 5.92, -8.88, -0.01], ["Ru", 6.0, -8.93, 3.04], ["Ru", 5.97, -8.92, 5.88], ["Ru", 5.9, -5.95, -8.9], ["Ru", 5.86, -6.16, -6.0], ["Ru", 5.98, -6.0, -3.01], ["Ru", 5.9, -5.92, 0.01], ["Ru", 5.93, -5.9, 2.97], ["Ru", 5.92, -2.97, -5.95], ["Ru", 5.93, -2.98, -2.99], ["Ru", 5.91, -2.96, 0.01], ["Ru", 5.93, -2.96, 2.97], ["Ru", 5.98, 0.05, -0.08], ["Ru", 8.94, -14.86, -2.91], ["Ru", 8.82, -11.76, -5.87], ["Ru", 8.84, -11.78, -3.02], ["Ru", 8.9, -11.85, 0.01], ["Ru", 8.84, -11.81, 3.02], ["Ru", 8.64, -8.88, -5.65], ["Ru", 8.67, -8.89, -3.2], ["Ru", 8.89, -8.89, -0.01], ["Ru", 8.82, -8.93, 3.06], ["Ru", 8.85, -8.92, 5.86], ["Ru", 8.99, -5.83, -8.83], ["Ru", 8.83, -6.01, -5.87], ["Ru", 8.82, -6.01, -3.04], ["Ru", 8.91, -5.93, 0.0], ["Ru", 8.89, -5.92, 2.98], ["Ru", 8.97, -3.07, -6.02], ["Ru", 8.88, -3.01, -3.0], ["Ru", 8.91, -2.96, -0.01], ["Ru", 8.87, -2.95, 2.98], ["Ru", 8.85, 0.04, -0.06], ["Ru", 11.8, -14.85, -2.91], ["Ru", 11.87, -11.85, -5.94], ["Ru", 11.86, -11.86, -2.96], ["Ru", 11.85, -11.84, 0.0], ["Ru", 11.86, -11.85, 2.95], ["Ru", 11.85, -8.89, -5.93], ["Ru", 11.85, -8.88, -2.97], ["Ru", 11.84, -8.9, 0.0], ["Ru", 11.87, -8.89, 2.97], ["Ru", 11.85, -8.89, 5.95], ["Ru", 11.79, -5.88, -8.84], ["Ru", 11.79, -5.83, -6.03], ["Ru", 11.87, -5.92, -2.96], ["Ru", 11.84, -5.93, -0.01], ["Ru", 11.86, -5.92, 2.96], ["Ru", 11.85, -5.93, 5.95], ["Ru", 11.8, -3.02, -5.99], ["Ru", 11.86, -2.97, -2.99], ["Ru", 11.84, -2.97, 0.0], ["Ru", 11.86, -2.95, 2.96], ["Ru", 11.84, -0.01, 0.01], ["Ru", 11.85, -0.01, 2.96], ["Ru", 14.83, -14.8, -2.97], ["Ru", 14.82, -11.87, -2.96], ["Ru", 14.83, -11.85, 0.0], ["Ru", 14.86, -11.92, 3.02], ["Ru", 14.82, -8.87, -5.94], ["Ru", 14.83, -8.86, -2.97], ["Ru", 14.84, -8.88, 0.0], ["Ru", 14.82, -8.89, 2.97], ["Ru", 14.83, -8.89, 5.94], ["Ru", 14.82, -5.92, -5.94], ["Ru", 14.82, -5.92, -2.97], ["Ru", 14.84, -5.92, 0.0], ["Ru", 14.82, -5.92, 2.97], ["Ru", 14.84, -5.91, 5.95], ["Ru", 14.83, -2.96, -5.93], ["Ru", 14.89, -2.87, -2.9], ["Ru", 14.89, -2.91, -0.06], ["Ru", 14.82, -2.96, 2.97], ["Ru", 14.87, -0.07, -0.06], ["Ru", 14.81, -0.01, 2.97]]}, "notes_on_the_results": {"doubts": ["These vacancies began as plain ones. In our other runs a lone one on some or all of those sites is only metastable, as it's lower once an atom of the other element has moved into it. We didn't calculate that form's resistivity."]}, "run_times": ["relaxations with the learned potential PET-MAD, and not DFT, 4 runs (206 to 212 atoms): 30 to 44 s each on 4 vCPUs (AMD EPYC).", "PBEsol relaxation, in VASP, 4 runs (206 to 212 atoms): 563 to 2,292 s each on 32 vCPUs (AMD EPYC, Intel Xeon).", "r²SCAN single point with optical matrix elements, in VASP, 6 runs (206 to 212 atoms): 1,900 to 17,769 s each on 32 vCPUs (AMD EPYC).", "PBEsol single point with optical matrix elements, in VASP, 6 runs (206 to 212 atoms): 965 to 7,215 s each on 32 vCPUs (AMD EPYC, Intel Xeon).", "LDA single point with optical matrix elements, in VASP, 6 runs (206 to 212 atoms): 1,950 to 5,736 s each on 32 vCPUs (AMD EPYC, Intel Xeon)."]}